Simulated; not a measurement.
{"formula": "La2CoFeO6", "space_group": "Fm-3m", "property": "magnetic ground state among collinear orders", "method": {"name": "r²SCAN+U (U = 2.3 eV on Co and 2.5 eV on Fe)", "program": "dft", "known_error": "On oxides and halides with a U in our tests, it told rightly whether a magnet has a net moment or is an antiferromagnet in 158 of 184, missed measured ordered moments by 0.3 μB on average, and gave an order to 10 of 11 that really have none. Its competing phases and elements may have used any of our builds. Put on one zero, their energies agreed within 0.13 meV per atom in nine of ten, but about one magnetic run in fifty ended in another state."}, "notes": ["The moments are spins alone, and a site's is that within a sphere whose radius is about 0.4 of its atom's shortest bond.", "In our tests on oxides, the gap in r²SCAN with a U missed measured ones by 0.5 eV on average, and was about as often too wide as too narrow."], "caution": "Some of these results are doubtful; see the notes after them.", "values": {"magnetic_order": "antiferromagnetic", "kind_of_order_is_decided_in_this_method": true, "net_moment_μB_per_formula_unit": 0.0, "site_moments_μB": {"Fe": [3.89, -3.89], "O": [0.07, -0.07]}, "list_of_orders": [{"order": "the ground state's order (spins opposed in half of the Fe–Fe pairs at 5.44 Å)", "energy_meV_per_magnetic_atom": -5.6}, {"order": "parallel spins", "energy_meV_per_magnetic_atom": 0}, {"order": "spins opposed in 2/3 of the Fe–Fe pairs at 5.44 Å", "energy_meV_per_magnetic_atom": 24}, {"order": "no moments", "energy_meV_per_magnetic_atom": 2699}]}, "structure": {"cell": {"a": 7.695}, "sites": [["La", "8c", 0.25, 0.25, 0.25], ["Co", "4a", 0, 0, 0], ["Fe", "4b", 0.5, 0.5, 0.5], ["O", "24e", 0.2455, 0, 0]], "relaxed_in": "r²SCAN+U (U = 2.3 eV on Co and 2.5 eV on Fe)", "starting_structure": "a calculated one from the Open Quantum Materials Database"}, "ground_state": {"method": "r²SCAN+U", "program": "dft", "energy_above_hull_meV_per_atom": 31}, "notes_on_the_results": {"notes": ["By their coarse meshes of k-points, the list's energies can be several meV off.", "The crystal lies 31 meV per atom above another structure of this formula, one from the Materials Project in space group P2_1/c.", "Spins are opposed in half of the Fe–Fe pairs at 5.44 Å and in all at 7.70 Å. The spins form alternating (111) layers, 4.4 Å apart.", "This is the lowest state found from eight collinear starts. The list's distances and energies, per Fe, are from rougher runs with fewer k-points, on the structure relaxed from parallel spins. With the two compared states relaxed and with the full k-points, this state lies 6.0 meV per Fe below parallel spins. In the list, the state at +2699 is a metal."]}}